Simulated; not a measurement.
{"formula": "La4SbPSe2", "space_group": "P2/m", "property": "electric field gradients and quadrupole couplings", "method": {"name": "r²SCAN+rVV10", "program": "dft", "known_error": "In our tests on 74 crystals, 83 quadrupole couplings of various elements lay typically 10% from the measured ones, and within 25% four times in five, though small ones can be far off."}, "notes": ["The gradients are for atoms at rest. Vzz is the tensor's principal value of largest size. A coupling is the size of eQVzz/h, for the isotope's tabulated quadrupole moment Q (Stone, IAEA, INDC(NDS)-0833, 2021). A site's number counts its element's sites in the structure's order.", "Spin–orbit coupling is left out, which can move the gradients at and beside Sb. In our tests it moved some heavy elements' by next to nothing, and Bi's in Bi₂Se₃ by over half."], "caution": "Some of these results are doubtful; see the notes after them.", "structure": {"cell": {"a": 7.557, "b": 4.374, "c": 7.617, "beta": 109.42}, "sites": [["La", "2m", 0.2416, 0, 0.7351], ["La", "2n", 0.2509, 0.5, 0.2633], ["Sb", "1a", 0, 0, 0], ["P", "1f", 0, 0.5, 0.5], ["Se", "1e", 0.5, 0.5, 0], ["Se", "1g", 0.5, 0, 0.5]], "relaxed_in": "r²SCAN+rVV10", "starting_structure": "a calculated one from the Alexandria database"}, "values": {"sites": {"La1": {"Vzz_1e21_V_per_m2": -1.32, "asymmetry": 0.55, "isotope": "139La", "quadrupole_coupling_size_MHz": 6.55, "highest_NQR_line_MHz": 1.36}, "La2": {"Vzz_1e21_V_per_m2": 1.35, "asymmetry": 0.55, "isotope": "139La", "quadrupole_coupling_size_MHz": 6.71, "highest_NQR_line_MHz": 1.39}, "Sb": {"Vzz_1e21_V_per_m2": 1.48, "asymmetry": 0.36, "Vzz_axis": "at 51° to its shortest bond (to La)", "isotope": "121Sb", "quadrupole_coupling_size_MHz": 19.4, "highest_NQR_line_MHz": 5.69}, "P": {"Vzz_1e21_V_per_m2": 0.46, "asymmetry": 0.23}, "Se1": {"Vzz_1e21_V_per_m2": -1.85, "asymmetry": 0.69}, "Se2": {"Vzz_1e21_V_per_m2": -1.24, "asymmetry": 0.53}}}, "ground_state": {"method": "r²SCAN+rVV10", "program": "dft", "energy_above_hull_meV_per_atom": 32, "magnetic_order": "none"}, "notes_on_the_results": {"notes": ["By Löwdin's projections, Sb's p orbital along the axis of Vzz holds 1.29 electrons, and the two across it 1.28 each on average. These counts move charge from anions to cations, so they compare only between sites with like neighbours, and to about 0.03 electron. In our tests an imbalance of under 0.2 electron followed the gradient poorly.", "At La1, La2, P, Se1 and Se2, a coarser mesh of k-points may change the gradient by up to a quarter, or by 0.04 × 10²¹ V/m² where it is small."]}, "run_times": {"this_property": ["r²SCAN+rVV10 single point with electric field gradients, 2 runs (8 atoms): 24 s (864 k-points) and 38 s (1,760 k-points) on 16 vCPUs (AMD EPYC).", "r²SCAN+rVV10 single point (8 atoms, 384 k-points): 17 s on 16 vCPUs (AMD EPYC).", "Together these used 21 vCPU-minutes."]}}